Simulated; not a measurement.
{"formula": "BaRh4Ge6", "space_group": "I-42m", "property": "electric field gradients and quadrupole couplings", "method": {"name": "r²SCAN", "program": "dft", "known_error": "In our tests on 74 crystals, 83 quadrupole couplings of various elements lay typically 10% from the measured ones, and within 25% four times in five, though small ones can be far off."}, "notes": ["The gradients are for atoms at rest. Vzz is the tensor's principal value of largest size. A coupling is the size of eQVzz/h, for the isotope's tabulated quadrupole moment Q (Stone, IAEA, INDC(NDS)-0833, 2021). A site's number counts its element's sites in the structure's order."], "caution": "Some of these results are doubtful; see the notes after them.", "structure": {"cell": {"a": 6.717, "c": 8.968}, "sites": [["Ba", "2a", 0, 0, 0], ["Rh", "8i", 0.1711, 0.1711, 0.4074], ["Ge", "4c", 0, 0.5, 0], ["Ge", "8i", 0.1791, 0.1791, 0.6901]], "relaxed_in": "r²SCAN", "starting_structure": "a calculated one from the Open Quantum Materials Database"}, "values": {"sites": {"Ba": {"Vzz_1e21_V_per_m2": 13.0, "asymmetry": 0.0, "Vzz_axis": "along c", "isotope": "137Ba", "quadrupole_coupling_size_MHz": 74.4, "highest_NQR_line_MHz": 37.2}, "Rh": {"Vzz_1e21_V_per_m2": 6.01, "asymmetry": 0.5}, "Ge1": {"Vzz_1e21_V_per_m2": 18.0, "asymmetry": 0.3, "isotope": "73Ge", "quadrupole_coupling_size_MHz": 85.3, "highest_NQR_line_MHz": 14.1}, "Ge2": {"Vzz_1e21_V_per_m2": -16.2, "asymmetry": 0.27, "isotope": "73Ge", "quadrupole_coupling_size_MHz": 76.9, "highest_NQR_line_MHz": 12.7}}}, "ground_state": {"method": "r²SCAN", "program": "dft", "energy_above_hull_meV_per_atom": 76, "magnetic_order": "none"}, "notes_on_the_results": {"notes": ["At Rh, Ge1 and Ge2, a coarser mesh of k-points may change the gradient by up to a quarter, or by 0.04 × 10²¹ V/m² where it is small."]}, "run_times": {"this_property": ["r²SCAN single point with electric field gradients (11 atoms, 10×10×10 k-mesh): 28 s on 16 vCPUs (Intel Xeon).", "r²SCAN single point with electric field gradients (11 atoms, 432 k-points): 41 s on 4 vCPUs (Intel Xeon).", "Together these used 10 vCPU-minutes."]}}